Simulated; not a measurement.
{"material": "ScIr₂ on N-terminated diamond(111)", "family": "contacts to diamond", "design": {"semiconductor": "diamond", "face": "(111)", "contact": "ScIr2", "termination": "N"}, "name": "ScIr₂ on N-terminated diamond(111)", "semiconductor": "diamond", "semiconductor_face": "(111)", "contact": "ScIr2", "contact_structure": "relaxed from COD 2310175", "contact_space_group": "Fd-3m", "spin": "none, so any magnetic order is left out", "terminating_element": "N", "segregated_element": null, "method": "Periodic cells of alternating semiconductor and contact, each with two interfaces and its own orientation of the contact, which takes the strain. The learned potential PET-MAD chose each cell's endings and arrangement. Our DFT code then relaxed all but the semiconductor's middle in r²SCAN (PAW, 480 eV). A barrier joins r²SCAN's Fermi level to the bulk's HSE06 band edges through the electrostatic potential in that middle, with spin–orbit coupling in the valence edge. It and the interface energy are means of the cell's two interfaces. The interface energy is against the bulk semiconductor and the strained contact, whose strain energy is the learned potential's, at the chemical potentials given, which are in the middle of any range that is left free, and against the pure element for any added atoms. That with no reservoir has each cell at the potentials that favour it least, of those that the two crystals allow. A relaxation has settled once its forces are under 0.12 eV/Å and the next step promises under 0.03 eV, or once they are under 0.35 eV/Å and two steps have gained under 0.03 eV.", "check_against_measurements": {"summary": "This method failed its comparison with measurements on such contacts. Against published hole barriers of 38 contacts on bare or terminated diamond, it was 0.62 eV off (root mean square), and 0.31 eV too high on average. The difference between two contacts or terminations was 0.66 eV off, which ties with the 0.67 eV of predicting none. Compounds and interface energies are unchecked. That comparison came before terminated faces were made to keep their order, and a rerun of most of those cases was no better. The calculated gap is 5.30 eV, against a measured 5.47 (as quoted by Baumann and Nemanich, Journal of Applied Physics 83, 2072, 1998). So these values are this method's, and aren't known to be a real contact's.", "properties": {}}, "notes": ["every interface is clean and at 0 K; the search lets the outer 3 to 4 Å of each crystal mix, which for a reactive metal can take up most or all of the contact, as that may be only 11 Å thick", "the search is short and can miss the lowest arrangement, and the barriers have no image lowering or band bending", "the k-mesh is shifted to leave out the zone's centre, so states at a band's very edge aren't sampled; a negative barrier means that the Fermi level lies in the band, and its size is rough", "VASP supplied the band edges' small steps from the k-mesh to the true extrema, and the spin–orbit shift", "each face has one terminating atom for each of its outer atoms, and the search favoured arrangements that keep that layer on it under the contact"], "caution": "Some of these results are doubtful; see the notes after them.", "electron_barrier_eV": 0.72, "hole_barrier_eV": 4.57, "hse06_band_gap_eV": 5.3, "interface_energy_J_per_m2": 4.84, "interface_energy_with_no_reservoir_J_per_m2": 5.35, "values_are": "means over the cells", "cells_without_a_result": 0, "barrier_standard_error_eV": 0.14, "barrier_standard_error_is": "from the difference between a cell's two interfaces", "chemical_potentials_against_the_elements_eV": {"C": 0.0, "Sc": -1.24, "Ir": -0.62}, "cells": [{"contact_face": "(111)", "contact_strains_percent": [-3.2, -3.2], "area_angstrom2": 22.0, "formula": "C64Ir13N8Sc8", "electron_barrier_eV": 0.64, "hole_barrier_eV": 4.66, "interface_energy_J_per_m2": 4.9, "k_mesh": [6, 6, 1], "largest_force_eV_per_angstrom": 0.321, "relaxation_settled": true, "thickest_mixed_layer_angstrom": 0.0, "contact_atoms": 21, "contact_atoms_over_3.6_angstrom_from_the_semiconductors": 17, "structure_from_the_learned_potential": {"lattice_angstrom": [[5.035, 0.0, 0.0], [-2.518, 4.361, 0.0], [0.033, -0.005, 35.048]], "species": ["Ir", "Ir", "Ir", "Sc", "Ir", "Sc", "N", "N", "N", "N", "C", "C", "C", "C", "C", "C", "C", "C", "C", "C", "C", "C", "C", "C", "C", "C", "C", "C", "C", "C", "C", "C", "C", "C", "C", "C", "C", "C", "C", "C", "C", "C", "C", "C", "C", "C", "C", "C", "C", "C", "C", "C", "C", "C", "C", "C", "C", "C", "C", "C", "C", "C", "C", "C", "C", "C", "C", "C", "C", "C", "C", "C", "C", "C", "N", "N", "N", "N", "Sc", "Ir", "Sc", "Ir", "Ir", "Ir", "Sc", "Ir", "Sc", "Ir", "Ir", "Ir", "Sc", "Ir", "Sc"], "cartesian_positions_angstrom": [[3.707, 1.979, -13.325], [0.137, 4.062, -13.124], [-2.38, 4.295, -12.968], [1.354, 2.047, -11.74], [3.763, 0.72, -10.936], [-1.192, 3.537, -10.624], [3.77, 0.731, -8.511], [-0.004, 2.912, -8.462], [1.256, 0.724, -8.46], [2.527, 2.908, -8.46], [2.519, 1.455, -7.96], [-0.005, 1.458, -7.958], [1.263, 3.637, -7.957], [-1.258, 3.638, -7.903], [1.257, 3.633, -6.427], [-0.005, 1.452, -6.423], [2.523, 1.45, -6.428], [-1.26, 3.636, -6.403], [1.259, 2.177, -5.922], [2.514, 4.361, -5.907], [2.522, 0.001, -5.907], [3.777, 2.179, -5.903], [1.263, 2.173, -4.368], [2.518, 4.359, -4.361], [3.779, 2.179, -4.364], [2.521, 0.0, -4.363], [1.263, 0.719, -3.853], [0.004, 2.905, -3.858], [3.776, 0.728, -3.858], [2.523, 2.904, -3.852], [1.259, 0.727, -2.313], [0.0, 2.907, -2.313], [3.777, 0.727, -2.313], [2.518, 2.907, -2.313], [2.518, 1.454, -1.799], [1.259, 3.634, -1.799], [0.0, 1.454, -1.799], [-1.259, 3.634, -1.799], [2.518, 1.454, -0.257], [1.259, 3.634, -0.257], [0.0, 1.454, -0.257], [-1.259, 3.634, -0.257], [-1.259, 2.18, 0.257], [-2.518, 4.361, 0.257], [1.259, 2.18, 0.257], [0.0, 4.361, 0.257], [-1.259, 2.18, 1.799], [-2.518, 4.361, 1.799], [1.259, 2.18, 1.799], [0.0, 4.361, 1.799], [0.0, 2.907, 2.313], [1.259, 0.727, 2.313], [2.518, 2.907, 2.313], [3.777, 0.727, 2.313], [-0.004, 2.906, 3.851], [1.256, 0.728, 3.858], [2.512, 2.905, 3.855], [3.771, 0.727, 3.85], [1.254, 3.635, 4.36], [2.517, 1.451, 4.362], [-0.006, 1.454, 4.362], [-1.26, 3.633, 4.365], [1.254, 3.638, 5.904], [2.513, 1.45, 5.902], [-0.008, 1.454, 5.904], [-1.266, 3.637, 5.923], [1.253, 2.183, 6.398], [5.025, 0.007, 6.426], [3.769, 2.176, 6.422], [2.516, 0.004, 6.425], [1.253, 2.191, 7.901], [3.775, 2.185, 7.957], [2.514, 0.005, 7.957], [5.028, 0.011, 7.957], [1.254, 0.742, 8.471], [2.513, 2.914, 8.468], [-0.002, 2.912, 8.463], [3.763, 0.736, 8.52], [1.389, 2.179, 10.632], [3.774, 0.726, 10.936], [-1.081, 3.63, 11.743], [0.12, 1.524, 13.0], [1.607, 3.576, 13.086], [2.651, 1.249, 13.346], [-1.122, 3.528, 14.821], [1.268, 2.158, 15.327], [3.902, 0.606, 15.902], [1.448, 0.529, 17.346], [2.683, 2.753, 17.457], [0.183, 2.695, 17.766], [3.868, 0.578, 19.146], [-1.258, 3.603, 19.72], [1.327, 2.022, 20.233]]}, "structure_relaxed_in_r2scan": {"lattice_angstrom": [[5.035, 0.0, 0.0], [-2.518, 4.361, 0.0], [-0.06, -0.035, 35.132]], "species": ["Ir", "Ir", "Ir", "Sc", "Ir", "Sc", "N", "N", "N", "N", "C", "C", "C", "C", "C", "C", "C", "C", "C", "C", "C", "C", "C", "C", "C", "C", "C", "C", "C", "C", "C", "C", "C", "C", "C", "C", "C", "C", "C", "C", "C", "C", "C", "C", "C", "C", "C", "C", "C", "C", "C", "C", "C", "C", "C", "C", "C", "C", "C", "C", "C", "C", "C", "C", "C", "C", "C", "C", "C", "C", "C", "C", "C", "C", "N", "N", "N", "N", "Sc", "Ir", "Sc", "Ir", "Ir", "Ir", "Sc", "Ir", "Sc", "Ir", "Ir", "Ir", "Sc", "Ir", "Sc"], "cartesian_positions_angstrom": [[3.974, 1.949, -13.37], [0.054, 4.262, -13.141], [-2.474, 4.052, -12.976], [1.302, 1.98, -11.797], [3.778, 0.69, -10.87], [-1.218, 3.469, -10.689], [3.788, 0.709, -8.618], [0.0, 2.896, -8.46], [1.262, 0.742, -8.458], [2.516, 2.894, -8.452], [2.472, 1.471, -7.963], [0.028, 1.46, -7.972], [1.26, 3.604, -7.984], [-1.257, 3.636, -7.93], [1.259, 3.638, -6.436], [-0.004, 1.456, -6.428], [2.52, 1.456, -6.43], [-1.256, 3.633, -6.413], [1.259, 2.183, -5.913], [2.514, 4.364, -5.918], [2.522, 0.005, -5.918], [3.774, 2.179, -5.908], [1.26, 2.18, -4.364], [2.518, 4.363, -4.373], [3.776, 2.181, -4.366], [2.519, 0.003, -4.374], [1.259, 0.726, -3.855], [0.001, 2.91, -3.857], [3.776, 0.727, -3.853], [2.516, 2.911, -3.855], [1.259, 0.727, -2.313], [0.0, 2.907, -2.313], [3.777, 0.727, -2.313], [2.518, 2.907, -2.313], [2.518, 1.454, -1.799], [1.259, 3.634, -1.799], [0.0, 1.454, -1.799], [-1.259, 3.634, -1.799], [2.518, 1.454, -0.257], [1.259, 3.634, -0.257], [0.0, 1.454, -0.257], [-1.259, 3.634, -0.257], [-1.259, 2.18, 0.257], [-2.518, 4.361, 0.257], [1.259, 2.18, 0.257], [0.0, 4.361, 0.257], [-1.259, 2.18, 1.799], [-2.518, 4.361, 1.799], [1.259, 2.18, 1.799], [0.0, 4.361, 1.799], [0.0, 2.907, 2.313], [1.259, 0.727, 2.313], [2.518, 2.907, 2.313], [3.777, 0.727, 2.313], [0.0, 2.904, 3.855], [1.259, 0.724, 3.858], [2.52, 2.906, 3.855], [3.78, 0.725, 3.852], [1.259, 3.634, 4.366], [2.522, 1.451, 4.361], [-0.001, 1.451, 4.372], [-1.257, 3.63, 4.368], [1.265, 3.636, 5.91], [2.52, 1.448, 5.904], [-0.0, 1.45, 5.916], [-1.258, 3.632, 5.916], [1.263, 2.18, 6.412], [5.036, 0.0, 6.433], [3.774, 2.173, 6.43], [2.524, -0.0, 6.429], [1.25, 2.181, 7.928], [3.777, 2.209, 7.976], [2.487, -0.02, 7.97], [5.069, -0.019, 7.972], [1.258, 0.714, 8.447], [2.521, 2.913, 8.449], [-0.011, 2.912, 8.458], [3.772, 0.732, 8.61], [1.374, 2.282, 10.692], [3.778, 0.738, 10.873], [-1.114, 3.74, 11.797], [0.151, 1.624, 12.93], [1.511, 3.761, 13.308], [2.668, 1.464, 13.27], [-1.105, 3.593, 14.876], [1.302, 2.15, 15.355], [3.912, 0.625, 15.991], [1.464, 0.499, 17.36], [2.551, 2.8, 17.577], [0.062, 2.615, 17.774], [3.835, 0.539, 19.169], [-1.267, 3.553, 19.787], [1.298, 1.972, 20.255]]}}, {"contact_face": "(111)", "contact_strains_percent": [-3.2, -3.2], "area_angstrom2": 22.0, "formula": "C72Ir13N8Sc8", "electron_barrier_eV": 0.73, "hole_barrier_eV": 4.56, "interface_energy_J_per_m2": 4.9, "rough_electron_barriers_at_the_semiconductors_upper_and_lower_faces_from_the_field_in_its_middle_eV": [0.78, 0.68], "k_mesh": [6, 6, 1], "largest_force_eV_per_angstrom": 0.607, "relaxation_settled": false, "thickest_mixed_layer_angstrom": 0.0, "contact_atoms": 21, "contact_atoms_over_3.6_angstrom_from_the_semiconductors": 17, "structure_from_the_learned_potential": {"lattice_angstrom": [[5.035, 0.0, 0.0], [-2.518, 4.361, 0.0], [-0.071, -1.479, 37.104]], "species": ["Ir", "Ir", "Ir", "Sc", "Ir", "Sc", "N", "N", "N", "N", "C", "C", "C", "C", "C", "C", "C", "C", "C", "C", "C", "C", "C", "C", "C", "C", "C", "C", "C", "C", "C", "C", "C", "C", "C", "C", "C", "C", "C", "C", "C", "C", "C", "C", "C", "C", "C", "C", "C", "C", "C", "C", "C", "C", "C", "C", "C", "C", "C", "C", "C", "C", "C", "C", "C", "C", "C", "C", "C", "C", "C", "C", "C", "C", "C", "C", "C", "C", "C", "C", "C", "C", "N", "N", "N", "N", "Sc", "Ir", "Sc", "Ir", "Ir", "Ir", "Sc", "Ir", "Sc", "Ir", "Ir", "Ir", "Sc", "Ir", "Sc"], "cartesian_positions_angstrom": [[1.509, 0.67, -15.394], [4.009, 0.422, -15.152], [0.014, 2.733, -15.04], [2.626, 2.707, -13.81], [0.022, 4.334, -12.978], [0.094, 1.289, -12.708], [2.514, -0.001, -10.554], [-1.245, 2.173, -10.522], [1.245, 2.172, -10.521], [0.002, 0.013, -10.514], [2.518, 2.904, -10.023], [3.772, 0.729, -9.992], [1.262, 0.73, -9.984], [-0.002, 2.907, -9.987], [2.519, 2.908, -8.48], [3.772, 0.724, -8.473], [1.264, 0.725, -8.469], [0.001, 2.911, -8.471], [0.001, 1.453, -7.966], [-1.257, 3.634, -7.962], [1.259, 3.633, -7.964], [2.518, 1.456, -7.965], [1.262, 3.636, -6.419], [-1.258, 3.635, -6.415], [2.521, 1.456, -6.421], [0.001, 1.454, -6.416], [2.521, 0.003, -5.907], [0.002, -0.001, -5.91], [1.263, 2.182, -5.911], [-1.259, 2.181, -5.91], [2.518, -0.0, -4.367], [-0.002, 0.0, -4.37], [1.258, 2.181, -4.369], [3.777, 2.181, -4.369], [1.259, 0.728, -3.858], [0.001, 2.908, -3.856], [3.775, 0.727, -3.852], [2.516, 2.906, -3.852], [1.259, 0.727, -2.313], [0.0, 2.907, -2.313], [3.777, 0.727, -2.313], [2.518, 2.907, -2.313], [2.518, 1.454, -1.799], [1.259, 3.634, -1.799], [0.0, 1.454, -1.799], [-1.259, 3.634, -1.799], [2.518, 1.454, -0.257], [1.259, 3.634, -0.257], [0.0, 1.454, -0.257], [-1.259, 3.634, -0.257], [-1.259, 2.18, 0.257], [-2.518, 4.361, 0.257], [1.259, 2.18, 0.257], [0.0, 4.361, 0.257], [-1.259, 2.18, 1.799], [-2.518, 4.361, 1.799], [1.259, 2.18, 1.799], [0.0, 4.361, 1.799], [0.0, 2.907, 2.313], [1.259, 0.727, 2.313], [2.518, 2.907, 2.313], [3.777, 0.727, 2.313], [-0.004, 2.912, 3.856], [1.259, 0.735, 3.858], [2.515, 2.91, 3.86], [3.772, 0.732, 3.855], [-1.262, 3.64, 4.364], [-0.005, 1.456, 4.362], [2.519, 1.458, 4.371], [1.255, 3.64, 4.361], [1.258, 3.641, 5.901], [-1.263, 3.642, 5.905], [-0.004, 1.458, 5.905], [2.514, 1.462, 5.917], [-1.255, 2.189, 6.411], [-0.002, 4.362, 6.408], [1.249, 2.192, 6.408], [2.513, 4.366, 6.424], [3.772, 2.193, 7.931], [-0.01, 4.37, 7.929], [1.262, 2.188, 7.93], [2.51, 4.37, 7.969], [3.754, 0.742, 8.463], [1.262, 0.742, 8.47], [2.515, 2.901, 8.47], [-0.003, 2.914, 8.501], [2.593, 1.283, 10.648], [-0.005, 2.878, 10.919], [-2.416, 4.158, 11.756], [1.38, 2.05, 12.974], [3.899, 1.839, 13.099], [-0.06, 4.104, 13.35], [2.564, 4.18, 14.823], [2.496, 1.4, 15.327], [0.076, 2.744, 15.909], [3.956, 0.528, 17.281], [1.425, 0.546, 17.627], [2.666, 2.705, 17.68], [0.1, 2.767, 19.144], [2.498, 4.315, 19.725], [2.614, 1.31, 20.225]]}, "structure_relaxed_in_r2scan": {"lattice_angstrom": [[5.035, 0.0, 0.0], [-2.518, 4.361, 0.0], [-0.094, -1.451, 37.138]], "species": ["Ir", "Ir", "Ir", "Sc", "Ir", "Sc", "N", "N", "N", "N", "C", "C", "C", "C", "C", "C", "C", "C", "C", "C", "C", "C", "C", "C", "C", "C", "C", "C", "C", "C", "C", "C", "C", "C", "C", "C", "C", "C", "C", "C", "C", "C", "C", "C", "C", "C", "C", "C", "C", "C", "C", "C", "C", "C", "C", "C", "C", "C", "C", "C", "C", "C", "C", "C", "C", "C", "C", "C", "C", "C", "C", "C", "C", "C", "C", "C", "C", "C", "C", "C", "C", "C", "N", "N", "N", "N", "Sc", "Ir", "Sc", "Ir", "Ir", "Ir", "Sc", "Ir", "Sc", "Ir", "Ir", "Ir", "Sc", "Ir", "Sc"], "cartesian_positions_angstrom": [[1.248, 0.574, -15.254], [3.722, 0.461, -15.381], [-0.131, 2.696, -14.971], [2.441, 2.742, -13.84], [-0.007, 4.367, -12.907], [-0.066, 1.311, -12.734], [2.529, 0.009, -10.644], [-1.226, 2.166, -10.518], [1.225, 2.16, -10.512], [0.004, 0.04, -10.515], [2.518, 2.911, -10.046], [3.804, 0.746, -10.014], [1.222, 0.757, -10.004], [0.005, 2.864, -10.011], [2.524, 2.909, -8.493], [3.777, 0.724, -8.482], [1.263, 0.725, -8.478], [0.003, 2.908, -8.483], [0.002, 1.453, -7.96], [-1.252, 3.635, -7.97], [1.259, 3.634, -7.974], [2.52, 1.452, -7.974], [1.261, 3.632, -6.428], [-1.261, 3.632, -6.424], [2.517, 1.453, -6.428], [-0.001, 1.449, -6.417], [2.518, -0.001, -5.917], [-0.001, -0.005, -5.908], [1.26, 2.179, -5.913], [-1.261, 2.178, -5.913], [2.522, -0.002, -4.371], [0.004, 0.0, -4.366], [1.262, 2.18, -4.371], [3.781, 2.179, -4.371], [1.265, 0.726, -3.856], [0.004, 2.906, -3.855], [3.779, 0.727, -3.856], [2.522, 2.906, -3.855], [1.259, 0.727, -2.313], [0.0, 2.907, -2.313], [3.777, 0.727, -2.313], [2.518, 2.907, -2.313], [2.518, 1.454, -1.799], [1.259, 3.634, -1.799], [0.0, 1.454, -1.799], [-1.259, 3.634, -1.799], [2.518, 1.454, -0.257], [1.259, 3.634, -0.257], [0.0, 1.454, -0.257], [-1.259, 3.634, -0.257], [-1.259, 2.18, 0.257], [-2.518, 4.361, 0.257], [1.259, 2.18, 0.257], [0.0, 4.361, 0.257], [-1.259, 2.18, 1.799], [-2.518, 4.361, 1.799], [1.259, 2.18, 1.799], [0.0, 4.361, 1.799], [0.0, 2.907, 2.313], [1.259, 0.727, 2.313], [2.518, 2.907, 2.313], [3.777, 0.727, 2.313], [0.001, 2.902, 3.857], [1.257, 0.726, 3.856], [2.516, 2.905, 3.854], [3.78, 0.725, 3.854], [-1.26, 3.632, 4.366], [0.0, 1.451, 4.375], [2.521, 1.45, 4.36], [1.258, 3.633, 4.371], [1.254, 3.633, 5.918], [-1.26, 3.632, 5.913], [-0.001, 1.453, 5.92], [2.522, 1.448, 5.901], [-1.258, 2.185, 6.424], [-0.006, 4.354, 6.427], [1.264, 2.176, 6.411], [2.512, 4.36, 6.439], [3.745, 2.19, 7.962], [-0.022, 4.38, 7.968], [1.323, 2.144, 7.919], [2.503, 4.374, 7.99], [3.744, 0.75, 8.474], [1.285, 0.767, 8.445], [2.498, 2.863, 8.446], [-0.064, 2.946, 8.604], [2.665, 1.464, 10.682], [-0.036, 2.95, 10.835], [-2.352, 4.365, 11.777], [1.5, 2.227, 12.906], [4.036, 2.085, 13.324], [0.079, 4.314, 13.182], [2.583, 4.247, 14.853], [2.506, 1.423, 15.322], [0.031, 2.758, 15.944], [3.768, 0.636, 17.455], [1.231, 0.406, 17.381], [2.322, 2.688, 17.763], [-0.109, 2.731, 19.124], [2.424, 4.325, 19.752], [2.376, 1.288, 20.209]]}}, {"contact_face": "(311)", "contact_strains_percent": [1.1, -3.2], "area_angstrom2": 43.9, "formula": "C144Ir21N16Sc12", "electron_barrier_eV": 0.5, "hole_barrier_eV": 4.79, "interface_energy_J_per_m2": 4.79, "k_mesh": [6, 4, 1], "largest_force_eV_per_angstrom": 0.347, "relaxation_settled": false, "thickest_mixed_layer_angstrom": 0.0, "contact_atoms": 33, "contact_atoms_over_3.6_angstrom_from_the_semiconductors": 32, "structure_from_the_learned_potential": {"lattice_angstrom": [[-5.035, 0.0, 0.0], [2.518, -8.722, 0.0], [-0.124, -4.512, 34.632]], "species": ["Sc", "Ir", "Ir", "Sc", "Ir", "Ir", "Sc", "Ir", "Ir", "Sc", "N", "N", "N", "N", "N", "N", "N", "N", "C", "C", "C", "C", "C", "C", "C", "C", "C", "C", "C", "C", "C", "C", "C", "C", "C", "C", "C", "C", "C", "C", "C", "C", "C", "C", "C", "C", "C", "C", "C", "C", "C", "C", "C", "C", "C", "C", "C", "C", "C", "C", "C", "C", "C", "C", "C", "C", "C", "C", "C", "C", "C", "C", "C", "C", "C", "C", "C", "C", "C", "C", "C", "C", "C", "C", "C", "C", "C", "C", "C", "C", "C", "C", "C", "C", "C", "C", "C", "C", "C", "C", "C", "C", "C", "C", "C", "C", "C", "C", "C", "C", "C", "C", "C", "C", "C", "C", "C", "C", "C", "C", "C", "C", "C", "C", "C", "C", "C", "C", "C", "C", "C", "C", "C", "C", "C", "C", "C", "C", "C", "C", "C", "C", "C", "C", "C", "C", "C", "C", "C", "C", "C", "C", "C", "C", "C", "C", "C", "C", "C", "C", "C", "C", "N", "N", "N", "N", "N", "N", "N", "N", "Ir", "Sc", "Ir", "Sc", "Ir", "Ir", "Sc", "Ir", "Ir", "Sc", "Ir", "Sc", "Ir", "Ir", "Ir", "Sc", "Ir", "Sc", "Ir", "Ir", "Ir", "Sc", "Ir"], "cartesian_positions_angstrom": [[-3.764, -0.045, -13.336], [0.09, -5.906, -12.75], [-1.342, -1.492, -13.142], [-3.751, -3.038, -12.871], [-2.499, -5.627, -12.588], [1.426, -7.94, -11.959], [-1.232, -3.745, -11.149], [0.057, -1.438, -10.978], [-2.508, -1.148, -10.873], [-1.206, -7.243, -10.705], [-2.512, -1.424, -8.502], [-1.256, -3.645, -8.505], [0.005, -1.444, -8.488], [-2.513, -5.832, -8.472], [-0.015, -5.829, -8.468], [-3.775, -3.652, -8.48], [-1.26, -7.988, -8.446], [1.258, -7.972, -8.448], [-2.526, -2.919, -7.968], [0.016, -2.916, -7.963], [-3.778, -0.727, -7.951], [-1.251, -0.693, -7.951], [1.258, -5.094, -7.957], [-1.267, -5.095, -7.933], [-2.524, -7.265, -7.911], [0.007, -7.266, -7.91], [-0.003, -2.91, -6.43], [-2.512, -2.906, -6.431], [-3.775, -0.728, -6.415], [1.254, -5.091, -6.422], [-1.264, -5.08, -6.416], [-1.255, -0.735, -6.416], [-2.521, -7.265, -6.4], [-0.003, -7.263, -6.399], [-2.524, -4.359, -5.908], [-3.775, -2.186, -5.919], [0.001, -0.001, -5.901], [-0.003, -4.362, -5.907], [-2.514, -0.002, -5.903], [-1.257, -2.186, -5.909], [1.257, -6.536, -5.892], [-1.262, -6.534, -5.894], [-2.516, -0.008, -4.36], [0.002, -4.359, -4.363], [-2.518, -4.354, -4.363], [0.003, -0.001, -4.364], [-3.78, -2.183, -4.373], [-1.26, -6.546, -4.358], [-1.26, -2.183, -4.369], [1.257, -6.54, -4.358], [-0.001, -1.455, -3.859], [1.261, -7.996, -3.854], [-0.003, -5.815, -3.854], [-2.52, -1.462, -3.856], [-1.256, -8.001, -3.851], [-2.518, -5.812, -3.856], [-3.778, -3.633, -3.856], [-1.257, -3.632, -3.857], [0.0, -1.454, -2.313], [1.259, -7.995, -2.313], [0.0, -5.814, -2.313], [-2.518, -1.454, -2.313], [-1.259, -7.995, -2.313], [-2.518, -5.814, -2.313], [-3.777, -3.634, -2.313], [-1.259, -3.634, -2.313], [-3.777, -0.727, -1.799], [-2.518, -7.268, -1.799], [1.259, -5.088, -1.799], [-1.259, -0.727, -1.799], [0.0, -7.268, -1.799], [-1.259, -5.088, -1.799], [-2.518, -2.907, -1.799], [0.0, -2.907, -1.799], [-3.777, -0.727, -0.257], [-2.518, -7.268, -0.257], [1.259, -5.088, -0.257], [-1.259, -0.727, -0.257], [0.0, -7.268, -0.257], [-1.259, -5.088, -0.257], [-2.518, -2.907, -0.257], [0.0, -2.907, -0.257], [-2.518, 0.0, 0.257], [-1.259, -6.541, 0.257], [-2.518, -4.361, 0.257], [0.0, 0.0, 0.257], [1.259, -6.541, 0.257], [0.0, -4.361, 0.257], [-1.259, -2.18, 0.257], [-3.777, -2.18, 0.257], [-2.518, 0.0, 1.799], [-1.259, -6.541, 1.799], [-2.518, -4.361, 1.799], [0.0, 0.0, 1.799], [1.259, -6.541, 1.799], [0.0, -4.361, 1.799], [-1.259, -2.18, 1.799], [-3.777, -2.18, 1.799], [1.259, -7.995, 2.313], [0.0, -5.814, 2.313], [-1.259, -3.634, 2.313], [-1.259, -7.995, 2.313], [-2.518, -5.814, 2.313], [-3.777, -3.634, 2.313], [0.0, -1.454, 2.313], [-2.518, -1.454, 2.313], [1.264, -7.997, 3.855], [-0.001, -5.815, 3.855], [-1.258, -3.631, 3.856], [-1.257, -7.998, 3.854], [-2.515, -5.811, 3.854], [-3.777, -3.636, 3.855], [-0.0, -1.456, 3.856], [-2.515, -1.455, 3.855], [-2.514, -7.266, 4.362], [0.004, -7.271, 4.362], [-1.257, -0.728, 4.372], [1.259, -5.09, 4.37], [-1.257, -5.084, 4.367], [0.003, -2.906, 4.373], [-2.519, -2.907, 4.373], [-3.775, -0.731, 4.366], [-2.518, -7.271, 5.898], [-1.261, -5.089, 5.904], [0.0, -7.27, 5.9], [1.258, -5.085, 5.908], [-1.261, -0.722, 5.912], [0.001, -2.902, 5.912], [-2.514, -2.904, 5.912], [-3.781, -0.727, 5.907], [-0.002, -4.356, 6.41], [-2.517, -4.357, 6.414], [1.26, -6.543, 6.403], [-3.772, -2.178, 6.418], [-1.26, -6.545, 6.41], [-1.257, -2.174, 6.422], [-2.516, -8.719, 6.42], [-2.523, -0.002, 6.424], [-0.002, -4.361, 7.955], [1.261, -6.546, 7.941], [-2.518, -4.36, 7.957], [-1.261, -6.54, 7.952], [-3.776, -2.181, 7.966], [-1.256, -2.18, 7.968], [-5.037, 0.0, 7.969], [-2.519, 0.0, 7.972], [1.257, -7.994, 8.478], [0.003, -5.819, 8.452], [-2.521, -5.815, 8.457], [-3.777, -3.636, 8.469], [-2.515, -1.458, 8.477], [0.001, -1.455, 8.483], [-1.259, -3.632, 8.473], [-1.259, -7.988, 8.481], [-0.012, -5.82, 9.959], [-2.51, -5.811, 9.967], [1.26, -7.991, 9.994], [-3.786, -3.642, 10.001], [-2.516, -1.44, 10.011], [0.009, -1.455, 10.013], [-1.263, -7.994, 10.014], [-1.264, -3.649, 10.005], [-1.258, -5.093, 10.487], [1.248, -5.101, 10.494], [-3.774, -0.723, 10.514], [-2.526, -7.249, 10.517], [-0.001, -2.925, 10.533], [0.006, -7.254, 10.519], [-1.252, -0.724, 10.561], [-2.534, -2.928, 10.56], [-2.536, -3.177, 12.877], [1.155, -5.869, 12.765], [0.036, -2.954, 13.083], [-1.343, -0.656, 13.216], [-1.216, -5.139, 14.003], [-0.118, -7.473, 14.642], [-3.856, -1.321, 14.95], [-2.567, -7.154, 14.813], [-1.454, -2.884, 15.207], [1.166, -4.314, 15.398], [-1.237, -0.432, 16.135], [-1.35, -5.206, 16.936], [-0.104, -2.487, 17.381], [1.073, -6.686, 16.945], [-2.629, -2.192, 17.474], [-1.32, -8.368, 17.492], [-3.742, -4.438, 18.343], [-1.322, -0.508, 19.208], [-2.633, -6.687, 19.209], [-3.944, -2.197, 19.751], [-0.106, -6.378, 19.328], [-1.352, -3.67, 19.754], [-1.247, -8.445, 20.549]]}, "structure_relaxed_in_r2scan": {"lattice_angstrom": [[-5.035, 0.0, 0.0], [2.518, -8.722, 0.0], [-0.064, -4.257, 35.831]], "species": ["Sc", "Ir", "Ir", "Sc", "Ir", "Ir", "Sc", "Ir", "Ir", "Sc", "N", "N", "N", "N", "N", "N", "N", "N", "C", "C", "C", "C", "C", "C", "C", "C", "C", "C", "C", "C", "C", "C", "C", "C", "C", "C", "C", "C", "C", "C", "C", "C", "C", "C", "C", "C", "C", "C", "C", "C", "C", "C", "C", "C", "C", "C", "C", "C", "C", "C", "C", "C", "C", "C", "C", "C", "C", "C", "C", "C", "C", "C", "C", "C", "C", "C", "C", "C", "C", "C", "C", "C", "C", "C", "C", "C", "C", "C", "C", "C", "C", "C", "C", "C", "C", "C", "C", "C", "C", "C", "C", "C", "C", "C", "C", "C", "C", "C", "C", "C", "C", "C", "C", "C", "C", "C", "C", "C", "C", "C", "C", "C", "C", "C", "C", "C", "C", "C", "C", "C", "C", "C", "C", "C", "C", "C", "C", "C", "C", "C", "C", "C", "C", "C", "C", "C", "C", "C", "C", "C", "C", "C", "C", "C", "C", "C", "C", "C", "C", "C", "C", "C", "N", "N", "N", "N", "N", "N", "N", "N", "Ir", "Sc", "Ir", "Sc", "Ir", "Ir", "Sc", "Ir", "Ir", "Sc", "Ir", "Sc", "Ir", "Ir", "Ir", "Sc", "Ir", "Sc", "Ir", "Ir", "Ir", "Sc", "Ir"], "cartesian_positions_angstrom": [[-3.791, -0.187, -14.124], [0.045, -6.066, -13.393], [-1.294, -1.498, -13.981], [-3.731, -3.214, -13.578], [-2.527, -5.826, -13.192], [1.342, -8.076, -12.571], [-1.198, -3.949, -11.907], [0.113, -1.524, -11.767], [-2.475, -1.45, -11.697], [-1.247, -7.574, -11.361], [-2.51, -1.458, -8.46], [-1.257, -3.642, -8.484], [0.007, -1.46, -8.463], [-2.511, -5.809, -8.47], [0.002, -5.816, -8.476], [-3.768, -3.63, -8.462], [-1.249, -7.984, -8.5], [1.268, -7.992, -8.466], [-2.515, -2.895, -7.973], [0.004, -2.906, -7.973], [-3.773, -0.755, -7.973], [-1.252, -0.734, -7.965], [1.26, -5.079, -7.971], [-1.254, -5.083, -7.96], [-2.523, -7.259, -7.965], [0.018, -7.259, -7.962], [0.003, -2.906, -6.429], [-2.511, -2.908, -6.428], [-3.774, -0.725, -6.428], [1.259, -5.088, -6.426], [-1.254, -5.086, -6.422], [-1.254, -0.725, -6.426], [-2.508, -7.271, -6.425], [0.002, -7.266, -6.421], [-2.515, -4.36, -5.92], [-3.772, -2.182, -5.918], [0.004, -0.002, -5.914], [0.003, -4.356, -5.914], [-2.515, -0.0, -5.918], [-1.255, -2.179, -5.914], [1.267, -6.541, -5.914], [-1.256, -6.538, -5.91], [-2.519, 0.002, -4.374], [0.0, -4.36, -4.371], [-2.516, -4.36, -4.377], [0.0, 0.001, -4.371], [-3.775, -2.179, -4.372], [-1.256, -6.54, -4.367], [-1.258, -2.18, -4.37], [1.262, -6.54, -4.368], [0.002, -1.453, -3.855], [1.258, -7.994, -3.856], [0.003, -5.812, -3.855], [-2.517, -1.451, -3.856], [-1.259, -7.995, -3.853], [-2.515, -5.81, -3.855], [-3.774, -3.634, -3.857], [-1.259, -3.634, -3.855], [0.0, -1.454, -2.313], [1.259, -7.995, -2.313], [0.0, -5.814, -2.313], [-2.518, -1.454, -2.313], [-1.259, -7.995, -2.313], [-2.518, -5.814, -2.313], [-3.777, -3.634, -2.313], [-1.259, -3.634, -2.313], [-3.777, -0.727, -1.799], [-2.518, -7.268, -1.799], [1.259, -5.088, -1.799], [-1.259, -0.727, -1.799], [0.0, -7.268, -1.799], [-1.259, -5.088, -1.799], [-2.518, -2.907, -1.799], [0.0, -2.907, -1.799], [-3.777, -0.727, -0.257], [-2.518, -7.268, -0.257], [1.259, -5.088, -0.257], [-1.259, -0.727, -0.257], [0.0, -7.268, -0.257], [-1.259, -5.088, -0.257], [-2.518, -2.907, -0.257], [0.0, -2.907, -0.257], [-2.518, 0.0, 0.257], [-1.259, -6.541, 0.257], [-2.518, -4.361, 0.257], [0.0, 0.0, 0.257], [1.259, -6.541, 0.257], [0.0, -4.361, 0.257], [-1.259, -2.18, 0.257], [-3.777, -2.18, 0.257], [-2.518, 0.0, 1.799], [-1.259, -6.541, 1.799], [-2.518, -4.361, 1.799], [0.0, 0.0, 1.799], [1.259, -6.541, 1.799], [0.0, -4.361, 1.799], [-1.259, -2.18, 1.799], [-3.777, -2.18, 1.799], [1.259, -7.995, 2.313], [0.0, -5.814, 2.313], [-1.259, -3.634, 2.313], [-1.259, -7.995, 2.313], [-2.518, -5.814, 2.313], [-3.777, -3.634, 2.313], [0.0, -1.454, 2.313], [-2.518, -1.454, 2.313], [1.257, -7.993, 3.855], [-0.0, -5.813, 3.853], [-1.26, -3.63, 3.856], [-1.263, -7.996, 3.855], [-2.519, -5.81, 3.854], [-3.778, -3.632, 3.856], [-0.006, -1.449, 3.855], [-2.517, -1.451, 3.854], [-2.52, -7.264, 4.37], [-0.004, -7.266, 4.37], [-1.262, -0.723, 4.377], [1.257, -5.087, 4.372], [-1.258, -5.085, 4.37], [-0.0, -2.902, 4.374], [-2.52, -2.903, 4.377], [-3.779, -0.729, 4.369], [-2.522, -7.265, 5.912], [-1.261, -5.086, 5.912], [-0.005, -7.266, 5.913], [1.257, -5.082, 5.914], [-1.264, -0.725, 5.919], [-0.004, -2.906, 5.918], [-2.522, -2.904, 5.92], [-3.776, -0.724, 5.911], [-0.003, -4.36, 6.429], [-2.519, -4.359, 6.428], [1.254, -6.537, 6.426], [-3.782, -2.177, 6.432], [-1.264, -6.538, 6.429], [-1.263, -2.177, 6.435], [-2.519, -8.72, 6.42], [-2.522, 0.003, 6.43], [-0.005, -4.354, 7.971], [1.256, -6.533, 7.969], [-2.523, -4.355, 7.97], [-1.262, -6.54, 7.973], [-3.78, -2.177, 7.98], [-1.262, -2.179, 7.98], [-5.044, 0.0, 7.964], [-2.52, 0.003, 7.973], [1.254, -7.988, 8.478], [-0.003, -5.807, 8.485], [-2.522, -5.807, 8.483], [-3.781, -3.635, 8.487], [-2.52, -1.448, 8.492], [-0.005, -1.447, 8.49], [-1.266, -3.634, 8.493], [-1.268, -7.995, 8.479], [-0.016, -5.819, 10.022], [-2.504, -5.82, 10.019], [1.258, -7.988, 10.014], [-3.778, -3.611, 10.03], [-2.525, -1.449, 10.038], [0.005, -1.451, 10.034], [-1.266, -8.002, 10.024], [-1.262, -3.625, 10.03], [-1.269, -5.094, 10.518], [1.258, -5.095, 10.562], [-3.782, -0.722, 10.528], [-2.526, -7.267, 10.534], [-0.002, -2.895, 10.516], [-0.006, -7.262, 10.52], [-1.262, -0.708, 10.547], [-2.529, -2.896, 10.527], [-2.515, -2.957, 13.442], [1.245, -5.541, 13.222], [0.076, -2.826, 13.602], [-1.282, -0.431, 13.731], [-1.21, -4.994, 14.426], [-0.066, -7.255, 15.041], [-3.817, -1.134, 15.394], [-2.527, -7.025, 15.205], [-1.4, -2.798, 15.756], [1.168, -4.13, 15.941], [-1.26, -0.295, 16.564], [-1.343, -5.094, 17.439], [-0.063, -2.244, 17.885], [1.129, -6.515, 17.337], [-2.624, -2.061, 17.965], [-1.322, -8.204, 17.936], [-3.786, -4.303, 18.842], [-1.324, -0.404, 19.716], [-2.606, -6.543, 19.688], [-3.919, -2.069, 20.301], [-0.048, -6.397, 19.728], [-1.342, -3.499, 20.189], [-1.257, -8.296, 21.124]]}}, {"contact_face": "(311)", "contact_strains_percent": [1.1, -3.2], "area_angstrom2": 43.9, "formula": "C144Ir21N16Sc12", "electron_barrier_eV": 1.01, "hole_barrier_eV": 4.28, "interface_energy_J_per_m2": 4.8, "rough_electron_barriers_at_the_semiconductors_upper_and_lower_faces_from_the_field_in_its_middle_eV": [1.56, 0.47], "k_mesh": [6, 4, 1], "largest_force_eV_per_angstrom": 0.524, "relaxation_settled": false, "thickest_mixed_layer_angstrom": 0.0, "contact_atoms": 33, "contact_atoms_over_3.6_angstrom_from_the_semiconductors": 27, "structure_from_the_learned_potential": {"lattice_angstrom": [[-5.035, 0.0, 0.0], [2.518, -8.722, 0.0], [0.608, -2.374, 34.712]], "species": ["Sc", "Ir", "Ir", "Sc", "Ir", "Ir", "Ir", "Sc", "Sc", "Ir", "Ir", "N", "N", "N", "N", "N", "N", "N", "N", "C", "C", "C", "C", "C", "C", "C", "C", "C", "C", "C", "C", "C", "C", "C", "C", "C", "C", "C", "C", "C", "C", "C", "C", "C", "C", "C", "C", "C", "C", "C", "C", "C", "C", "C", "C", "C", "C", "C", "C", "C", "C", "C", "C", "C", "C", "C", "C", "C", "C", "C", "C", "C", "C", "C", "C", "C", "C", "C", "C", "C", "C", "C", "C", "C", "C", "C", "C", "C", "C", "C", "C", "C", "C", "C", "C", "C", "C", "C", "C", "C", "C", "C", "C", "C", "C", "C", "C", "C", "C", "C", "C", "C", "C", "C", "C", "C", "C", "C", "C", "C", "C", "C", "C", "C", "C", "C", "C", "C", "C", "C", "C", "C", "C", "C", "C", "C", "C", "C", "C", "C", "C", "C", "C", "C", "C", "C", "C", "C", "C", "C", "C", "C", "C", "C", "C", "C", "C", "C", "C", "C", "C", "C", "C", "N", "N", "N", "N", "N", "N", "N", "N", "Sc", "Ir", "Sc", "Ir", "Ir", "Sc", "Ir", "Ir", "Sc", "Ir", "Sc", "Ir", "Ir", "Ir", "Sc", "Ir", "Sc", "Ir", "Ir", "Ir", "Sc", "Ir"], "cartesian_positions_angstrom": [[-0.47, -4.668, -13.479], [0.726, -7.349, -13.228], [-3.007, -3.144, -13.12], [-0.462, -1.584, -12.888], [-1.807, -7.769, -12.84], [-2.927, -5.503, -12.068], [-1.363, -3.531, -11.133], [-2.934, -0.926, -11.123], [-0.414, -6.279, -10.852], [1.608, -8.07, -10.821], [-3.955, -3.543, -10.755], [-3.794, -3.632, -8.508], [1.273, -8.0, -8.501], [-2.524, -1.444, -8.48], [-1.258, -3.632, -8.467], [-0.005, -5.829, -8.472], [-1.247, -7.994, -8.468], [0.001, -1.447, -8.441], [-2.506, -5.823, -8.45], [-2.513, -2.9, -7.972], [1.263, -5.099, -7.965], [-0.007, -2.895, -7.944], [-1.252, -0.729, -7.951], [-0.005, -7.272, -7.935], [-2.501, -7.265, -7.941], [-3.776, -0.727, -7.927], [-1.27, -5.089, -7.936], [-2.525, -2.911, -6.431], [-3.775, -0.725, -6.413], [1.257, -5.084, -6.428], [0.001, -2.907, -6.42], [-2.52, -7.27, -6.419], [0.008, -7.275, -6.412], [-1.264, -0.724, -6.419], [-1.257, -5.084, -6.42], [-1.262, -2.178, -5.915], [-3.776, -2.18, -5.907], [-2.518, -0.003, -5.899], [1.26, -6.542, -5.908], [-2.522, -4.363, -5.909], [-1.259, -6.546, -5.907], [0.003, -4.36, -5.906], [2.516, -8.723, -5.9], [-0.001, -8.725, -4.354], [-3.776, -2.18, -4.363], [-1.258, -2.181, -4.367], [1.26, -6.539, -4.36], [-1.256, -6.54, -4.356], [2.519, -8.717, -4.36], [0.003, -4.356, -4.363], [-2.521, -4.362, -4.359], [0.001, -1.45, -3.854], [1.259, -7.996, -3.85], [0.003, -5.808, -3.849], [-2.515, -1.458, -3.852], [-1.257, -7.994, -3.85], [-2.519, -5.817, -3.851], [-3.777, -3.629, -3.849], [-1.258, -3.631, -3.853], [0.0, -1.454, -2.313], [1.259, -7.995, -2.313], [0.0, -5.814, -2.313], [-2.518, -1.454, -2.313], [-1.259, -7.995, -2.313], [-2.518, -5.814, -2.313], [-3.777, -3.634, -2.313], [-1.259, -3.634, -2.313], [-3.777, -0.727, -1.799], [-2.518, -7.268, -1.799], [1.259, -5.088, -1.799], [-1.259, -0.727, -1.799], [0.0, -7.268, -1.799], [-1.259, -5.088, -1.799], [-2.518, -2.907, -1.799], [0.0, -2.907, -1.799], [-3.777, -0.727, -0.257], [-2.518, -7.268, -0.257], [1.259, -5.088, -0.257], [-1.259, -0.727, -0.257], [0.0, -7.268, -0.257], [-1.259, -5.088, -0.257], [-2.518, -2.907, -0.257], [0.0, -2.907, -0.257], [-2.518, 0.0, 0.257], [-1.259, -6.541, 0.257], [-2.518, -4.361, 0.257], [0.0, 0.0, 0.257], [1.259, -6.541, 0.257], [0.0, -4.361, 0.257], [-1.259, -2.18, 0.257], [-3.777, -2.18, 0.257], [-2.518, 0.0, 1.799], [-1.259, -6.541, 1.799], [-2.518, -4.361, 1.799], [0.0, 0.0, 1.799], [1.259, -6.541, 1.799], [0.0, -4.361, 1.799], [-1.259, -2.18, 1.799], [-3.777, -2.18, 1.799], [1.259, -7.995, 2.313], [0.0, -5.814, 2.313], [-1.259, -3.634, 2.313], [-1.259, -7.995, 2.313], [-2.518, -5.814, 2.313], [-3.777, -3.634, 2.313], [0.0, -1.454, 2.313], [-2.518, -1.454, 2.313], [1.262, -7.997, 3.848], [0.008, -5.808, 3.839], [-1.264, -3.638, 3.843], [-1.269, -7.989, 3.846], [-2.52, -5.816, 3.848], [-3.77, -3.629, 3.848], [-0.001, -1.447, 3.848], [-2.522, -1.452, 3.852], [-1.257, -5.091, 4.364], [-0.001, -2.909, 4.357], [1.263, -5.077, 4.359], [-0.002, -7.266, 4.359], [-2.516, -2.904, 4.359], [-3.776, -0.722, 4.356], [-1.264, -0.73, 4.355], [-2.52, -7.265, 4.358], [-1.257, -5.088, 5.906], [-0.003, -2.904, 5.905], [1.257, -5.078, 5.9], [-2.527, -7.272, 5.898], [-0.006, -7.266, 5.908], [-2.514, -2.899, 5.902], [-3.778, -0.727, 5.906], [-1.261, -0.722, 5.894], [-0.005, -4.353, 6.408], [-1.269, -6.539, 6.413], [-3.778, -2.183, 6.414], [-2.517, -4.359, 6.412], [1.253, -6.532, 6.413], [-1.258, -2.173, 6.41], [-2.518, 0.003, 6.413], [-2.525, -8.726, 6.419], [-0.0, -4.35, 7.948], [-1.271, -6.54, 7.95], [-2.516, -4.353, 7.957], [1.259, -6.536, 7.95], [-3.774, -2.179, 7.963], [-1.265, -2.174, 7.954], [-2.525, 0.01, 7.966], [-0.005, 0.007, 7.954], [-0.006, -5.811, 8.445], [-2.52, -5.805, 8.465], [-3.771, -3.633, 8.463], [-1.256, -3.626, 8.462], [-0.002, -1.444, 8.465], [-1.267, -7.993, 8.468], [-2.516, -1.448, 8.486], [1.259, -7.989, 8.472], [0.004, -5.822, 9.947], [-0.004, -1.429, 9.979], [-1.248, -3.638, 9.982], [-3.789, -3.642, 9.992], [-2.52, -5.827, 9.996], [-1.278, -7.992, 9.991], [1.26, -7.989, 10.005], [-2.52, -1.431, 10.025], [-1.237, -5.09, 10.5], [1.232, -5.095, 10.512], [-2.522, -7.262, 10.513], [-3.792, -0.718, 10.518], [-1.252, -0.725, 10.537], [-0.006, -2.901, 10.515], [-0.019, -7.242, 10.52], [-2.509, -2.932, 10.553], [-0.244, -5.608, 12.668], [-2.476, -3.398, 12.782], [-0.08, -2.315, 13.085], [-2.499, -6.483, 13.948], [1.066, -4.456, 14.613], [-2.553, -1.655, 14.772], [-2.643, -8.762, 14.778], [-1.448, -4.327, 15.044], [-0.012, -7.158, 15.345], [0.074, -2.422, 16.064], [-2.471, -6.279, 16.911], [-3.855, -0.218, 17.042], [0.126, -4.807, 17.054], [-1.322, -0.565, 17.16], [-2.49, -3.185, 17.466], [0.116, -7.146, 18.27], [0.034, -2.332, 19.104], [1.379, -5.135, 19.352], [-2.654, -0.789, 19.379], [-1.131, -5.095, 19.312], [-2.449, -7.915, 19.636], [-2.37, -3.141, 20.485]]}, "structure_relaxed_in_r2scan": {"lattice_angstrom": [[-5.035, 0.0, 0.0], [2.518, -8.722, 0.0], [0.69, -2.507, 35.14]], "species": ["Sc", "Ir", "Ir", "Sc", "Ir", "Ir", "Ir", "Sc", "Sc", "Ir", "Ir", "N", "N", "N", "N", "N", "N", "N", "N", "C", "C", "C", "C", "C", "C", "C", "C", "C", "C", "C", "C", "C", "C", "C", "C", "C", "C", "C", "C", "C", "C", "C", "C", "C", "C", "C", "C", "C", "C", "C", "C", "C", "C", "C", "C", "C", "C", "C", "C", "C", "C", "C", "C", "C", "C", "C", "C", "C", "C", "C", "C", "C", "C", "C", "C", "C", "C", "C", "C", "C", "C", "C", "C", "C", "C", "C", "C", "C", "C", "C", "C", "C", "C", "C", "C", "C", "C", "C", "C", "C", "C", "C", "C", "C", "C", "C", "C", "C", "C", "C", "C", "C", "C", "C", "C", "C", "C", "C", "C", "C", "C", "C", "C", "C", "C", "C", "C", "C", "C", "C", "C", "C", "C", "C", "C", "C", "C", "C", "C", "C", "C", "C", "C", "C", "C", "C", "C", "C", "C", "C", "C", "C", "C", "C", "C", "C", "C", "C", "C", "C", "C", "C", "C", "N", "N", "N", "N", "N", "N", "N", "N", "Sc", "Ir", "Sc", "Ir", "Ir", "Sc", "Ir", "Ir", "Sc", "Ir", "Sc", "Ir", "Ir", "Ir", "Sc", "Ir", "Sc", "Ir", "Ir", "Ir", "Sc", "Ir"], "cartesian_positions_angstrom": [[-0.535, -4.583, -13.782], [0.757, -7.242, -13.474], [-3.131, -3.136, -13.506], [-0.483, -1.506, -13.28], [-1.785, -7.643, -13.141], [-2.854, -5.419, -12.26], [-1.497, -3.266, -11.491], [-2.934, -0.785, -11.579], [-0.318, -6.138, -11.127], [1.664, -7.97, -11.043], [-4.104, -3.464, -11.154], [-3.778, -3.639, -8.486], [1.282, -8.002, -8.529], [-2.525, -1.449, -8.474], [-1.266, -3.629, -8.451], [-0.01, -5.83, -8.503], [-1.241, -8.0, -8.464], [-0.004, -1.462, -8.443], [-2.507, -5.815, -8.443], [-2.515, -2.905, -7.971], [1.269, -5.093, -7.981], [-0.007, -2.904, -7.956], [-1.256, -0.744, -7.964], [-0.001, -7.274, -7.968], [-2.497, -7.266, -7.966], [-3.786, -0.738, -7.952], [-1.276, -5.074, -7.957], [-2.523, -2.904, -6.428], [-3.776, -0.724, -6.413], [1.257, -5.093, -6.433], [0.001, -2.909, -6.421], [-2.516, -7.269, -6.426], [0.007, -7.275, -6.428], [-1.256, -0.721, -6.422], [-1.256, -5.09, -6.418], [-1.258, -2.181, -5.91], [-3.779, -2.176, -5.904], [-2.516, -0.002, -5.903], [1.258, -6.544, -5.913], [-2.518, -4.36, -5.916], [-1.254, -6.544, -5.913], [0.001, -4.362, -5.909], [2.521, -8.716, -5.902], [0.0, -8.719, -4.362], [-3.782, -2.182, -4.363], [-1.264, -2.18, -4.368], [1.26, -6.538, -4.37], [-1.256, -6.536, -4.368], [2.519, -8.717, -4.36], [0.001, -4.361, -4.367], [-2.519, -4.364, -4.372], [-0.004, -1.451, -3.855], [1.257, -7.99, -3.855], [0.004, -5.812, -3.854], [-2.523, -1.453, -3.854], [-1.257, -7.988, -3.854], [-2.519, -5.815, -3.853], [-3.775, -3.636, -3.854], [-1.261, -3.636, -3.856], [0.0, -1.454, -2.313], [1.259, -7.995, -2.313], [0.0, -5.814, -2.313], [-2.518, -1.454, -2.313], [-1.259, -7.995, -2.313], [-2.518, -5.814, -2.313], [-3.777, -3.634, -2.313], [-1.259, -3.634, -2.313], [-3.777, -0.727, -1.799], [-2.518, -7.268, -1.799], [1.259, -5.088, -1.799], [-1.259, -0.727, -1.799], [0.0, -7.268, -1.799], [-1.259, -5.088, -1.799], [-2.518, -2.907, -1.799], [0.0, -2.907, -1.799], [-3.777, -0.727, -0.257], [-2.518, -7.268, -0.257], [1.259, -5.088, -0.257], [-1.259, -0.727, -0.257], [0.0, -7.268, -0.257], [-1.259, -5.088, -0.257], [-2.518, -2.907, -0.257], [0.0, -2.907, -0.257], [-2.518, 0.0, 0.257], [-1.259, -6.541, 0.257], [-2.518, -4.361, 0.257], [0.0, 0.0, 0.257], [1.259, -6.541, 0.257], [0.0, -4.361, 0.257], [-1.259, -2.18, 0.257], [-3.777, -2.18, 0.257], [-2.518, 0.0, 1.799], [-1.259, -6.541, 1.799], [-2.518, -4.361, 1.799], [0.0, 0.0, 1.799], [1.259, -6.541, 1.799], [0.0, -4.361, 1.799], [-1.259, -2.18, 1.799], [-3.777, -2.18, 1.799], [1.259, -7.995, 2.313], [0.0, -5.814, 2.313], [-1.259, -3.634, 2.313], [-1.259, -7.995, 2.313], [-2.518, -5.814, 2.313], [-3.777, -3.634, 2.313], [0.0, -1.454, 2.313], [-2.518, -1.454, 2.313], [1.263, -7.992, 3.852], [-0.007, -5.81, 3.855], [-1.26, -3.627, 3.859], [-1.262, -7.996, 3.855], [-2.526, -5.81, 3.854], [-3.769, -3.63, 3.858], [-0.001, -1.452, 3.858], [-2.513, -1.448, 3.856], [-1.265, -5.078, 4.367], [0.003, -2.908, 4.368], [1.251, -5.081, 4.368], [0.001, -7.265, 4.356], [-2.514, -2.897, 4.374], [-3.777, -0.731, 4.366], [-1.255, -0.725, 4.366], [-2.518, -7.265, 4.364], [-1.256, -5.074, 5.908], [0.006, -2.897, 5.917], [1.263, -5.078, 5.909], [-2.513, -7.269, 5.898], [0.0, -7.265, 5.883], [-2.508, -2.894, 5.92], [-3.778, -0.726, 5.905], [-1.262, -0.724, 5.904], [0.005, -4.349, 6.438], [-1.256, -6.533, 6.402], [-3.768, -2.178, 6.443], [-2.514, -4.348, 6.423], [1.261, -6.537, 6.397], [-1.251, -2.176, 6.444], [-2.52, 0.013, 6.405], [-2.519, -8.724, 6.409], [-0.002, -4.357, 7.991], [-1.259, -6.545, 7.931], [-2.517, -4.366, 7.97], [1.265, -6.545, 7.93], [-3.769, -2.178, 8.0], [-1.259, -2.173, 8.0], [-2.522, 0.012, 7.929], [-0.0, 0.005, 7.947], [0.003, -5.831, 8.436], [-2.518, -5.82, 8.46], [-3.762, -3.643, 8.51], [-1.278, -3.636, 8.508], [0.003, -1.449, 8.488], [-1.266, -7.987, 8.449], [-2.517, -1.415, 8.486], [1.258, -7.99, 8.449], [0.015, -5.897, 9.946], [-0.01, -1.44, 10.029], [-1.311, -3.714, 10.081], [-3.744, -3.724, 10.08], [-2.516, -5.882, 10.01], [-1.28, -8.002, 10.0], [1.283, -7.996, 9.998], [-2.516, -1.216, 9.963], [-1.202, -5.196, 10.505], [1.213, -5.192, 10.514], [-2.519, -7.272, 10.483], [-3.768, -0.685, 10.484], [-1.276, -0.666, 10.5], [-0.009, -2.919, 10.601], [-0.002, -7.273, 10.505], [-2.518, -3.289, 10.731], [-0.135, -5.634, 12.816], [-2.494, -3.533, 12.81], [0.034, -2.355, 13.251], [-2.28, -6.564, 14.051], [1.269, -4.635, 14.863], [-2.437, -1.658, 14.863], [-2.529, -8.834, 14.919], [-1.277, -4.27, 14.995], [0.05, -7.207, 15.483], [0.268, -2.467, 16.14], [-2.392, -6.314, 17.046], [-3.751, -0.261, 17.211], [0.09, -4.822, 17.165], [-1.209, -0.63, 17.258], [-2.378, -3.185, 17.559], [0.259, -7.189, 18.401], [0.152, -2.356, 19.223], [1.424, -4.979, 19.353], [-2.51, -0.801, 19.54], [-1.1, -5.301, 19.474], [-2.387, -7.962, 19.763], [-2.238, -3.19, 20.602]]}}], "notes_on_the_results": {"notes": ["the relaxation of cells 2, 3 and 4 stopped before it had settled, so those values aren't a fully relaxed interface's", "the search could add or remove atoms at the chemical potentials given, as if from a reservoir, and the interface energy includes what that gained; had the two crystals been their only source, with pure elements left over, the same cells would give 5.35 J/m², or less if those elements reacted in turn"]}, "run_times": ["structure search with the learned potential PET-MAD, 4 runs (93 to 193 atoms): 714 to 1,606 s each on 16 vCPUs (AMD EPYC).", "r²SCAN relaxation in our DFT code, 4 runs (93 to 193 atoms): 269 to 1,120 s each on 16 vCPUs (AMD EPYC, Intel Xeon).", "r²SCAN single point in our DFT code, 4 runs (93 to 193 atoms): 261 to 1,028 s each on 16 vCPUs (Intel Xeon)."]}